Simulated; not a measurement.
{"formula": "LiDy2CuO2Se2", "space_group": "P-4m2", "property": "relaxed structure and formation energy", "method": {"name": "r²SCAN", "program": "our DFT code", "known_error": "On compounds of trivalent lanthanides with 4f in the core in our tests, it missed measured volumes by 1.5% and five formation enthalpies by 0.1 eV per atom on average. Its competing phases and elements may have used any of our builds. Put on one zero, their energies agreed within 0.13 meV per atom in nine of ten, but about one magnetic run in fifty ended in another state."}, "notes": ["A learned potential took the relaxation's first steps, and DFT finished it. No distortion of lower symmetry was looked for, except any that an order of spins or orbitals brings, so the crystal may be unstable against one.", "The hull is built from a list of measured and predicted phases of these elements, in the same method. Most of those were relaxed by a learned potential and then loosely by DFT, which in a few left the potential's cell as it was.", "A label such as O1 counts that element's sites, in the structure's order.", "Our list of phases has no other structure of this formula, so none was compared.", "Dy is calculated as trivalent, with its 4f electrons held in the core, so their moment and levels are left out. Its PAW file is pslibrary's, regenerated with an added f projector that was set by agreement with VASP.", "Holding 4f in the core leaves false steps in formation energy from one lanthanide to the next. In our tests against measurement, and relative to La₂O₃, the sesquioxides in plain r²SCAN are bound too weakly by 0.4 eV for each Pr, 0.25 for Nd and 0.1 for Sm, and too strongly by up to 0.1 for Tb to Er and 0.2 for Tm. Gd's and Lu's, with 4f in the valence, are 0.15 and 0.2 too weak on that scale. The steps are smaller in alloys. The energy above the hull mostly cancels these steps. A frozen 4f shell overstates the lanthanides' contraction. In our r²SCAN tests against measured cells, insulators' volumes were typically 2% too large with Pr or Nd and 1 to 2% too small with Dy to Tm, against 0.5% too large with Y, La or Lu.", "r²SCAN puts Cu's and Ag's filled d levels too high, so such a compound's gap is typically 0.6 to 1.1 eV too narrow, and can close."], "values": {"formation_energy_eV_per_atom": -2.453, "energy_above_hull_meV_per_atom": 9, "band_gap_eV": 2.35, "gap_is_direct": true, "least_direct_gap_eV": 2.35, "density_g_per_cm3": 7.41, "volume_Å3_per_atom": 16.41, "magnetic_order_without_4f_moments": "none", "dimensions_of_bonding": 3, "is_polar": false, "nearest_neighbours_Å": {"Dy–O": 2.23, "Cu–Se": 2.49, "Li–Se": 2.49}, "neighbours": {"Li": "4 Se at 2.49 Å and 4 Cu at 2.74 Å [LiSe₄ tetrahedron, angles 103 to 113°]", "Dy": "4 O at 2.23 Å and 4 Se at 3.22 Å [1 more Se at 3.91 Å]", "Cu": "4 Se at 2.49 Å and 4 Li at 2.74 Å [CuSe₄ tetrahedron, angles 103 to 113°]", "O1": "4 Dy at 2.23 Å", "O2": "4 Dy at 2.23 Å", "Se": "2 Li at 2.49 Å, 2 Cu at 2.49 Å and 4 Dy at 3.22 Å"}, "shortest_distances_of_other_pairs_Å": {"Dy–Dy": 3.53, "Li–Dy": 3.78, "Dy–Cu": 3.78, "Li–Li": 3.88, "Cu–Cu": 3.88}, "lowest_mixture_of_other_formulas": [{"formula": "Dy2O2Se", "space_group": "P-3m1", "share_of_atoms": 0.625, "formation_energy_eV_per_atom": -3.463, "structure_is_from": "the Materials Project"}, {"formula": "Li2Se", "space_group": "Fm-3m", "share_of_atoms": 0.188, "formation_energy_eV_per_atom": -1.429, "structure_is_from": "the Materials Project"}, {"formula": "Cu3Se2", "space_group": "P-42_1m", "share_of_atoms": 0.156, "formation_energy_eV_per_atom": -0.191, "structure_is_from": "the Materials Project"}, {"formula": "Cu", "share_of_atoms": 0.031}], "energy_above_that_mixture_meV_per_atom": 9}, "structure": {"cell": {"a": 3.881, "c": 8.712}, "sites": [["Li", "1a", 0, 0, 0], ["Dy", "2g", 0, 0.5, 0.3729], ["Cu", "1b", 0.5, 0.5, 0], ["O", "1c", 0.5, 0.5, 0.5], ["O", "1d", 0, 0, 0.5], ["Se", "2g", 0, 0.5, 0.8213]], "relaxed_in": "r²SCAN", "before_relaxation": {"source": "a calculated one from the Open Quantum Materials Database", "space_group": "P-4m2", "cell": {"a": 3.89, "c": 8.741}, "sites": [["Li", "1a", 0, 0, 0], ["Dy", "2g", 0, 0.5, 0.3728], ["Cu", "1b", 0.5, 0.5, 0], ["O", "1c", 0.5, 0.5, 0.5], ["O", "1d", 0, 0, 0.5], ["Se", "2g", 0, 0.5, 0.82]]}}, "notes_on_the_results": {"notes": ["Through its 4 Se, Li shares edges with 4 Dy and 4 Cu, and corners with 4 Li (Li–Se–Li 103°) and 8 Dy. Through its 4 O and 4 Se, Dy shares faces with 4 Dy, edges with 2 Li, 4 Dy and 2 Cu, and corners with 4 Li, 4 Dy and 4 Cu. Through its 4 Se, Cu shares edges with 4 Li and 4 Dy, and corners with 8 Dy and 4 Cu (Cu–Se–Cu 103°).", "The formation energy is relative to bcc Li, hcp Dy (taken without spin, though weak 5d moments would lower that metal by about 20 meV per atom in r²SCAN with 4f frozen), fcc Cu, O₂ molecules and trigonal Se.", "No moments survive from a start with parallel spins.", "The band gap is direct, at Γ."]}, "run_times": {"relaxation_and_ground_state": ["The learned potential PET-OMat, first guess at the structure, which DFT may not use (8 atoms): 10 s on 4 vCPUs (AMD EPYC).", "Our DFT code, r²SCAN single point, 2 runs (8 atoms): 16 s (72 k-points, spin-polarised) and 18 s (294 k-points) on 4 vCPUs (Intel Xeon).", "Our DFT code, r²SCAN relaxation (8 atoms, 72 k-points, 6 steps): 15 s on 4 vCPUs (Intel Xeon).", "Our DFT code, r²SCAN single point with band energies, 2 runs (8 atoms, 72 k-points): 10 s (bands at 3 k-points) and 18 s (bands at 63 k-points) on 4 vCPUs (Intel Xeon).", "Together these used 5.8 vCPU-minutes."]}}